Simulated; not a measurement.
{"formula": "TlI3", "space_group": "R-3m", "property": "relaxed structure and formation energy", "method": {"name": "r²SCAN+rVV10", "program": "our DFT code"}, "notes": ["A learned potential took the relaxation's first steps, and DFT finished it. No distortion of lower symmetry was looked for, except any that an order of spins or orbitals brings, so the crystal may be unstable against one.", "The values with spin–orbit coupling rest on a further run, with no atom moved. All the others leave it out. In our tests on six compounds, our DFT code and VASP differed by 0.01 eV per atom on average in the coupling's effect on the formation energy.", "The hull is built from a list of measured and predicted phases of these elements, in the same method. Most of those were relaxed by a learned potential and then loosely by DFT, which in a few left the potential's cell as it was.", "Without spin–orbit coupling, which lowers free atoms of Tl, Pb, Bi and Po, the cohesive energy is too high.", "A label such as I1 counts that element's sites, in the structure's order.", "The formation energy is relative to hcp Tl and solid I₂.", "With spin–orbit coupling a gap in r²SCAN+rVV10 is usually too narrow, so it needn't be nearer the real one than the gap without."], "caution": "Some of these results are doubtful; see the notes after them.", "values": {"formation_energy_eV_per_atom": -0.271, "energy_above_hull_meV_per_atom": 112, "cohesive_energy_eV_per_atom": 1.95, "band_gap_eV": 0.93, "gap_is_direct": false, "least_direct_gap_eV": 1.42, "density_g_per_cm3": 5.09, "volume_Å3_per_atom": 47.73, "magnetic_order": "none", "formation_energy_with_spin_orbit_eV_per_atom": -0.231, "band_gap_with_spin_orbit_eV": 0.72, "least_direct_gap_with_spin_orbit_eV": 1.35, "dimensions_of_bonding": 3, "is_polar": false, "nearest_neighbours_Å": {"I–I": 2.92, "Tl–I": 3.42}, "neighbours": {"Tl": "6 I at 3.42 Å [TlI₆ octahedron, angles 87 to 93°]", "I1": "2 I at 2.92 Å (180° apart)", "I2": "1 I at 2.92 Å and 3 Tl at 3.42 Å"}, "lowest_mixture_of_other_formulas": [{"formula": "TlI", "space_group": "Cmcm", "share_of_atoms": 0.5, "formation_energy_eV_per_atom": -0.724, "structure_is_from": "the Materials Project"}, {"formula": "I2", "share_of_atoms": 0.5}], "energy_above_that_mixture_meV_per_atom": 91}, "structure": {"cell": {"a": 4.698, "c": 29.965}, "sites": [["Tl", "3a", 0, 0, 0], ["I", "3b", 0, 0, 0.5], ["I", "6c", 0, 0, 0.4027]], "relaxed_in": "r²SCAN+rVV10", "before_relaxation": {"source": "a calculated one from the Open Quantum Materials Database", "space_group": "R-3m", "cell": {"a": 5.663, "c": 26.205}, "sites": [["Tl", "3a", 0, 0, 0], ["I", "3b", 0, 0, 0.5], ["I", "6c", 0, 0, 0.3879]]}}, "notes_on_the_results": {"notes": ["The crystal's relaxation moved far from the starting structure.", "Through its 6 I, Tl shares edges with 6 Tl.", "The crystal lies 112 meV per atom above another structure of this formula, one from the Materials Project in space group Pnma. That structure has a formation energy of −0.383 eV per atom and 39.4 Å³ per atom, and is listed with 16 atoms in its primitive cell. On its own mesh of k-points, that structure's gap is 1.7 eV in r²SCAN+rVV10. The Materials Project or the COD lists a sample in that space group.", "No moments survive from a start with parallel spins.", "The band gap is indirect, from a point near k = (0.11, 0.11, 0) to the zone-boundary point k = (0, 0.5, 1). The least direct gap lies at a point near k = (0.16, 0.42, 1). Here k is in the reciprocal axes of the conventional cell.", "At its size, the gap in r²SCAN+rVV10 is typically 20 to 40% too narrow, by our tests, and can be under half the real one."], "on_the_method": {"known_error": "On compounds with a large volume per atom in our tests, it missed measured formation enthalpies by 0.06 eV per atom and volumes by 1.7% on average. Its competing phases and elements may have used any of our builds. Put on one zero, their energies agreed within 0.13 meV per atom in nine of ten, but about one magnetic run in fifty ended in another state."}}, "run_times": {"relaxation_and_ground_state": ["The learned potential PET-MAD, first guess at the structure, which DFT may not use (4 atoms): 11 s on 4 vCPUs (Intel Xeon).", "Our DFT code, r²SCAN+rVV10 single point, 2 runs (4 atoms): 4 s (81 k-points) and 10 s (49 k-points, spin-polarised) on 4 vCPUs (Intel Xeon).", "Our DFT code, r²SCAN+rVV10 relaxation, 3 runs (4 atoms): from 7 s (256 k-points, 2 steps) to 13 s (49 k-points, 9 steps) on 4 vCPUs (Intel Xeon), summing to 29 s.", "Our DFT code, r²SCAN+rVV10 single point with band energies, 2 runs (4 atoms, 196 k-points): 6 s (bands at 39 k-points) and 9 s (bands at 95 k-points) on 4 vCPUs (Intel Xeon).", "Our DFT code, r²SCAN+rVV10+SOC single point with band energies (4 atoms, 81 k-points, bands at 10 k-points): 9 s on 4 vCPUs (Intel Xeon).", "Our DFT code, r²SCAN+rVV10+SOC single point with band energies (4 atoms, 81 k-points, with a search for the band edges over many further k-points): 6 s on 16 vCPUs (Intel Xeon).", "Together these used 6.8 vCPU-minutes."]}}